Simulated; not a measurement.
{"formula": "CdCr2S4", "space_group": "Fd-3m", "property": "the electronic and static permittivities, Born charges and optical vibrations at Γ", "method": {"name": "the dielectric response, starting from the crystal as relaxed in revPBE", "program": "our DFT code", "run_in": "revPBE", "as_run": ["Our DFT code calculated the response to a field and the vibrations at Γ by perturbation theory in revPBE, for the relaxed crystal, in its magnetic order. The k-mesh may be coarse for the vibrations. It wasn't refined further, since a small error in their forces would change the static permittivity by under 4%."], "by_quantity": ["birefringence: revPBE, of the electrons alone, at long wavelengths; in size", "refractive index: revPBE, of the electrons alone, at long wavelengths"], "in_general": "Perturbation theory gives the electronic permittivity and, except in most magnets, the Born charges. Where it can't take the ground state's functional, another stands in. Harmonic vibrations give the ions' part. Against measurements, r²SCAN's electronic permittivity was typically 5% off (HSE06's 2%), at worst 31% high or 66% low, and the top frequency 3%. Across 120 crystals, r²SCAN's static permittivity was typically 4% off below 20, and 21% above. Our DFT code gives the electrons' response and force constants. A repeat uses VASP. Our own scripts take slopes where runs give only forces or Berry phases, impose symmetry and sum rules, find the modes, and apply Gonze and Lee's formulas.", "caveats": ["In our tests r²SCAN's ε∞ was 7% above measurement in GaAs, but 29% in Cu₂O, whose band edge has d states."]}, "caution": "Some of these results are doubtful; see the notes after them.", "values": {"electronic_permittivity": 9.85, "static_permittivity": 13.2, "refractive_index": 3.139, "birefringence": 0, "lowest_optical_vibration_at_Γ_in_cm⁻¹": 90, "highest_vibration_at_Γ_without_the_longitudinal_shift_in_cm⁻¹": 357, "highest_vibration_at_Γ_with_the_longitudinal_shift_in_cm⁻¹": 357}, "structure": {"origin_choice": 2, "cell": {"a": 10.398}, "sites": [["Cd", "8a", 0.125, 0.125, 0.125], ["Cr", "16d", 0.5, 0.5, 0.5], ["S", "32e", 0.2662, 0.2662, 0.2662]], "relaxed_in": "revPBE", "starting_structure": "a measured one from the Crystallography Open Database"}, "notes_on_the_results": {"notes": ["Our DFT code calculated the response to a field and the vibrations at Γ by perturbation theory in revPBE, for the relaxed crystal, in its magnetic order. The k-mesh may be coarse for the vibrations. It wasn't refined further, since a small error in their forces would change the static permittivity by under 4%.", "Electronic permittivity ε∞, with the ions held: 9.85. Well below the gap and above the vibrations, the mean gives a refractive index of 3.139. In revPBE, whose gaps are usually too narrow, the least direct gap is only 1.01 eV, so the index and the figures that follow from it may be too large. In our tests r²SCAN's ε∞ was 7% above measurement in GaAs, but 29% in Cu₂O, whose band edge has d states.", "Born charges in e, as means over directions: Cd +2.37, Cr +2.22 (principal values +1.39, +1.39 and +3.89), S −1.71.", "Static permittivity, with the ions free and the cell held: 13.2. Of the 3.39 that the ions add to the mean, 1.95 comes from the vibration at 290 cm⁻¹ (kinetic energy 50% Cr and 50% S), 0.77 from that at 96 cm⁻¹ (55% Cd, 23% Cr and 22% S) and 0.39 from that at 336 cm⁻¹ (64% S and 35% Cr). The polar vibrations' mean frequency, weighted by what each adds and taken over inverse squares, is 172 cm⁻¹.", "Optical vibrations at Γ, without the longitudinal shift, in cm⁻¹: 90 (×3), 96* (×3), 126 (×3), 197 (×2), 215 (×3), 229* (×3), 234 (×2), 255 (×3), 271 (×3), 271 (×2), 288, 290* (×3), 313 (×3), 336* (×3), 345, 357. Those marked * are infrared-active. The lowest one's kinetic energy is 93% Cd, and the highest one's 100% S. With the field that a long polar wave brings, the polar vibrations reach 348 cm⁻¹ at most, so the highest frequency is still the 357 of one that isn't polar."], "on_the_method": {"caveats": ["In revPBE, whose gaps are usually too narrow, the least direct gap is only 1.01 eV, so the index and the figures that follow from it may be too large."]}}, "run_times": {"this_calculation": ["Our DFT code, revPBE DFPT Γ-point phonons, permittivity and Born charges with their ground state (14 atoms, 5×5×5 k-mesh, 8×8×8 k-mesh for the field's response in a reduced basis, spin-polarised): 2.2 min on 16 vCPUs (AMD EPYC)."]}}